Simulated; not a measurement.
{"formula": "CoGe", "space_group": "C2/m", "property": "electric field gradients and quadrupole couplings", "method": {"name": "r²SCAN", "program": "dft", "known_error": "In our tests on 74 crystals, 83 quadrupole couplings of various elements lay typically 10% from the measured ones, and within 25% four times in five, though small ones can be far off."}, "notes": ["The gradients are for atoms at rest. Vzz is the tensor's principal value of largest size. A coupling is the size of eQVzz/h, for the isotope's tabulated quadrupole moment Q (Stone, IAEA, INDC(NDS)-0833, 2021). A site's number counts its element's sites in the structure's order.", "The remaining notes are on the crystal's structure and ground state.", "r²SCAN puts the magnetic metals Cr, Fe and Co too low in energy beside many of their compounds, so one that has been made can seem unstable, most of all where that element is among its competing phases."], "caution": "Some of these results are doubtful; see the notes after them.", "structure": {"cell": {"a": 11.621, "b": 3.712, "c": 4.874, "beta": 99.38}, "sites": [["Co", "2a", 0, 0, 0], ["Co", "2c", 0, 0, 0.5], ["Co", "4i", 0.1954, 0, 0.3252], ["Ge", "4i", 0.1837, 0, 0.818], ["Ge", "4i", 0.4307, 0, 0.7194]], "relaxed_in": "r²SCAN", "starting_structure": "a calculated one from the Materials Project"}, "values": {"sites": {"Co1": {"Vzz_1e21_V_per_m2": -2.79, "asymmetry": 0.0, "Vzz_axis": "along c (towards a neighbouring Co)", "isotope": "59Co", "quadrupole_coupling_size_MHz": 28.3, "highest_NQR_line_MHz": 6.07}, "Co2": {"Vzz_1e21_V_per_m2": -2.73, "asymmetry": 0.23, "Vzz_axis": "along c (towards a neighbouring Co)", "isotope": "59Co", "quadrupole_coupling_size_MHz": 27.7, "highest_NQR_line_MHz": 5.91}, "Co3": {"Vzz_1e21_V_per_m2": 1.95, "asymmetry": 0.63, "Vzz_axis": "towards a neighbouring Ge", "isotope": "59Co", "quadrupole_coupling_size_MHz": 19.8, "highest_NQR_line_MHz": 4.06}, "Ge1": {"Vzz_1e21_V_per_m2": -8.9, "asymmetry": 0.76, "isotope": "73Ge", "quadrupole_coupling_size_MHz": 42.2, "highest_NQR_line_MHz": 6.69}, "Ge2": {"Vzz_1e21_V_per_m2": -16.4, "asymmetry": 0.21, "isotope": "73Ge", "quadrupole_coupling_size_MHz": 77.8, "highest_NQR_line_MHz": 12.9}}}, "ground_state": {"method": "r²SCAN", "program": "dft", "energy_above_hull_meV_per_atom": 58, "magnetic_order": "none"}, "notes_on_the_results": {"notes": ["By Löwdin's projections, Co1's d orbitals hold 8.02 electrons, and dxy + dx²−y² − (dxz + dyz)/2 − dz² is +0.06, with z along the axis of Vzz; Co2's d orbitals hold 8.02 electrons, and dxy + dx²−y² − (dxz + dyz)/2 − dz² is +0.06, with z along the axis of Vzz; Co3's d orbitals hold 8.02 electrons, and dxy + dx²−y² − (dxz + dyz)/2 − dz² is +0.06, with z along the axis of Vzz. These counts move charge from anions to cations, so they compare only between sites with like neighbours, and to about 0.03 electron. A positive imbalance makes Vzz more positive, but uneven p orbitals, which aren't counted, often outweigh it.", "At Ge1 and Ge2, a coarser mesh of k-points may change the gradient by up to a quarter, or by 0.04 × 10²¹ V/m² where it is small.", "The remaining notes are on the crystal's structure and ground state.", "The crystal lies 58 meV per atom above another structure of this formula, one built by analogy with a form of NiGe, in space group Pnma."]}, "run_times": {"this_property": ["r²SCAN single point with electric field gradients, 2 runs (8 atoms): 22 s (2,058 k-points) and 52 s (4,200 k-points) on 16 vCPUs (AMD EPYC).", "r²SCAN single point (8 atoms, 972 k-points): 13 s on 16 vCPUs (AMD EPYC).", "Together these used 23 vCPU-minutes."]}}